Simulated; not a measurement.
{"formula": "CsRh5Se8", "space_group": "C2/m", "property": "band gap", "method": {"name": "HSE06, without phonons or spin–orbit coupling, but for the values that name the coupling", "program": "dft", "known_error": "In our tests on 13 compounds of Ru, Rh or Os without moments, to which it gave under 2.3 eV, HSE06's gap was always wider than the measured one, by 0.35 eV on average."}, "notes": ["HSE06's band edges were sought on its k-mesh, at points where the ground state's bands lie at or near their edges, and where its own levels pointed to a narrower gap. So a place that symmetry doesn't fix is usually taken from those bands, and is only rough.", "Coordinates of k are in the reciprocal axes of the conventional cell."], "structure": {"cell": {"a": 19.11, "b": 3.706, "c": 8.958, "beta": 105.13}, "sites": [["Cs", "2a", 0, 0, 0], ["Rh", "2d", 0, 0.5, 0.5], ["Rh", "4i", 0.1603, 0, 0.4777], ["Rh", "4i", 0.2031, 0, 0.8276], ["Se", "4i", 0.0759, 0, 0.6407], ["Se", "4i", 0.2619, 0, 0.3452], ["Se", "4i", 0.3231, 0, 0.0131], ["Se", "4i", 0.411, 0, 0.6629]], "relaxed_in": "r²SCAN", "starting_structure": "a calculated one from the Alexandria database"}, "values": {"band_gap_eV": 0.81, "gap_type": "indirect", "valence_top_at": "zone-boundary point k = (1, 0, −0.5)", "conduction_bottom_at": "near k = (0.29, 0.39, 0.37)", "least_direct_gap_eV": 1.29, "least_direct_gap_at": "Γ", "band_gap_with_spin_orbit_eV": 0.79}, "ground_state": {"method": "r²SCAN", "program": "dft", "energy_above_hull_meV_per_atom": 0, "band_gap_eV": 0.23, "magnetic_order": "none"}, "notes_on_the_results": {"notes": ["The gap with spin–orbit coupling is HSE06's, less the 0.02 eV that the coupling takes from the gap in r²SCAN on this structure."]}, "run_times": {"this_property": ["HSE06 single point with band energies (14 atoms, 60 k-points, bands at 10 k-points): 74 s on 16 vCPUs (Intel Xeon).", "HSE06 single point (14 atoms, 60 k-points): 57 s on 16 vCPUs (Intel Xeon).", "r²SCAN+SOC single point with band energies (14 atoms, 60 k-points, with a search for the band edges over many further k-points): 44 s on 16 vCPUs (Intel Xeon).", "Together these used 47 vCPU-minutes.", "Of these, the runs added for a study of the band edges with spin–orbit coupling (methods run: r²SCAN+SOC) used 12 vCPU-minutes.", "A calculation may also rest on runs that weren't added for it."]}}